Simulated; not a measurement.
{"formula": "RbHo2Cu3S5", "space_group": "Cmcm", "property": "electronic permittivity and Born charges", "method": {"name": "HSE06 perturbation theory, with the ions held, on the structure from r²SCAN", "program": "our DFT code", "known_error": "In our tests of HSE06 on 19 crystals without moments, the electronic permittivity was typically 2% from the measured one, and at worst 35% too low, but no tested crystal had 4f in the core."}, "notes": ["The structure's stability wasn't tested in HSE06.", "The remaining notes are on the crystal's structure and ground state.", "Ho is calculated as trivalent, with its 4f electrons held in the core, so their moment and levels are left out. Its PAW file is pslibrary's, regenerated with an added f projector that was set by agreement with VASP.", "r²SCAN puts Cu's and Ag's filled d levels too high, so such a compound's gap is typically 0.6 to 1.1 eV too narrow, and can close."], "caution": "Some of these results are doubtful; see the notes after them.", "structure": {"cell": {"a": 3.922, "b": 13.843, "c": 16.447}, "sites": [["Rb", "4c", 0, 0.0653, 0.25], ["Ho", "8f", 0, 0.1928, 0.5932], ["Cu", "4c", 0, 0.3459, 0.25], ["Cu", "8f", 0, 0.4174, 0.5368], ["S", "4c", 0, 0.7624, 0.25], ["S", "8f", 0, 0.167, 0.0688], ["S", "8f", 0, 0.4382, 0.1136]], "relaxed_in": "r²SCAN", "starting_structure": "a measured one from the Crystallography Open Database"}, "values": {"electronic_permittivity": null, "refractive_index": null, "principal_refractive_indices": null, "birefringence": null, "reflectance_below_the_gap": null, "electronic_polarisability_Å3_per_formula_unit": null, "electronic_permittivity_tensor": null, "born_charges_e": null}, "ground_state": {"method": "r²SCAN", "program": "our DFT code", "energy_above_hull_meV_per_atom": 0, "magnetic_order_without_4f_moments": "none"}, "notes_on_the_results": {"notes": ["The numbers that follow are only as calculated, and are too unsure to count as results. The response to a field didn't converge with the k-points of our usual mesh, and a run on a finer one gave no result.", "Electronic permittivity ε∞, with the ions held: 6.02 along a, 5.68 along b and 6.23 along c, with a mean of 5.98. Well below the gap and above the vibrations, the mean gives a refractive index of 2.445, and the birefringence is 0.114.", "Born charges in e, as means over directions, with their range over an element's sites: Rb +1.39, Ho +3.83, Cu +0.74 to +0.78, S −2.29 to −2.25."]}, "run_times": {"this_property": ["Our DFT code, HSE06 single point (22 atoms, 12 k-points): 1.8 min on 16 vCPUs (AMD EPYC).", "Our DFT code, HSE06 DFPT permittivity and Born charges with their ground state (22 atoms, 12 k-points): 19 min on 32 vCPUs (AMD EPYC).", "Our DFT code, r²SCAN DFPT permittivity and Born charges with their ground state, 2 runs (22 atoms): 2.0 min (12 k-points) and 11 min (48 k-points, 384-point k-mesh for the field's response in a reduced basis) on 16 vCPUs (AMD EPYC).", "Our DFT code, HSE06 DFPT permittivity and Born charges with their ground state, unfinished (22 atoms, 40 k-points): 10 h on 32 vCPUs (AMD EPYC).", "Together these used 334 vCPU-hours."]}}